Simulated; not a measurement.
{"subject": "Diffusion of one Co adatom on Mo(110) with Pb in a quarter of its top layer", "series": ["Adatoms on Mo(110) with Pb in a quarter of its top layer, in which the adatom changes", "Co adatoms on Mo(110), with a solute in a quarter of its top layer, in which the solute changes"], "substrate": "The cell has Mo₆₀Pb₄ and one adatom, in 10.89 × 10.89 Å at 109°, and is 22.2 Å high. It was cut from the bcc crystal (a = 3.143 Å in r²SCAN+rVV10), with close-packed rows along x, and its lowest 32 atoms are held. The added element's arrangement is a chosen model, p(2×2), and wasn't compared with others, such as mixed, clustered or misfitted ones. The clean slab was relaxed in each semilocal method, also from one random shake, which found nothing lower by over 0.02 eV. No other reconstruction was tried, whatever the real face does.", "method": {"r²SCAN+rVV10": "Plane-wave PAW in the DFT code, with a cutoff of 510 eV (the middle of a smooth one), 3 × 3 k-points centred on Γ, Gaussian smearing of 0.15 eV extrapolated to zero, and a dipole correction. Spin is collinear, with a free moment. Each site and saddle is converged to 0.03 eV/Å on DFT's own forces, and each saddle's DFT curvature along its path is negative or nearly zero, unless a doubt says otherwise. Forces had an SCF tolerance of 1e-6 eV an atom, which is looser than the default. Each energy had the default, and the program's search for lower electronic states.", "PBEsol": "Converged in the same way at its own lattice constant (-0.4%), with a cutoff of 420 eV. r²SCAN+rVV10's points didn't give its barriers, so it had a search of its own, from those paths.", "RPBE": "Converged in the same way at its own lattice constant (+1.0%), with a cutoff of 420 eV. r²SCAN+rVV10's points didn't give its barriers, so it had a search of its own, from those paths.", "search": "The learned potential PET-OMat-S v1.0.0, corrected to this case's 49 r²SCAN+rVV10 points, proposed the structures. From 14 unlike places it found 3 sites and traced 4 paths between sites, and 2 exchanges with one surface atom, of which DFT followed the lowest if it came within about 0.6 eV of the hops. Every energy here is DFT's, but which sites a saddle joins, and the stability of each point in other directions, rest on that corrected potential.", "left_out": "The energies have no zero-point or thermal part, and no spin–orbit coupling. The cell is neutral, and the surface has no defects but those named."}, "known_errors": ["No measurement on a strained, capped, alloyed or partly covered metal was compared. Against 87 measured barriers on flat faces, mostly of metals, r²SCAN+rVV10's median error is 26% (0.08 eV), more often too high than too low, which misses our mark of 20%. Between cases that share an adatom or a substrate and differ by over 0.1 eV, it has the right order in 169 of 186 pairs, with a mean error of 47% of the mean difference. The measurements have errors too, and those of different laboratories sometimes differ severalfold. On the 67 that all three have, the median errors are 25% in r²SCAN+rVV10, 26% in PBEsol and 19% in RPBE.", "Against 26 measured adsorption energies of metal atoms, nearly all on metals, r²SCAN+rVV10's median error is 26% (0.53 eV; always guessing the measured median gives 15%), and it binds too strongly in 21. That misses our mark of 10%.", "A harder search from other starts, begun on another potential, was made for 24 random cases of this sort. It changed none of 31 barriers by over 0.03 eV, and 2 more had a value in only one of the searches. Rearranged structures are only met by chance, and it met one over 0.1 eV below the usual search's lowest in 1 of those cases. In one its lowest site was 1.6 eV (20%) higher.", "In 15 random cases on flat metals, two more layers with a finer k-mesh and more vacuum changed barriers by a mean of 0.01 eV (2% of their mean size) and at most 0.03 eV, and adsorption energies by a mean of 0.04 eV (1% or less of their mean size) and at most 0.14 eV. In 1 case the larger cell gave no barrier. In one more the two cells' lowest sites were unlike structures, 2.8 eV apart.", "In 11 random cases on flat metals, a wider cell changed barriers by a mean of 0.01 eV (3% of their mean size) and at most 0.07 eV, and adsorption energies by a mean of 0.04 eV (1% of their mean size) and at most 0.11 eV. In one more the two cells' lowest sites were unlike structures, 1.1 eV apart."], "meanings": "An adsorption energy is from the clean slab and the free atom, and is negative where the atom binds. A barrier for hopping is the highest saddle on the lowest route that was found from the adatom's lowest site to a copy of it, less that site's energy. A structure counts as rearranged, and not as a site, if an atom of the slab has left its place, or if the adatom lies over 2 Å below where it would touch the slab from above (by covalent radii). In an exchange the adatom takes a surface atom's place, and that atom becomes the adatom. Its barrier also counts from the lowest site.", "doubts": ["Some of these results are doubtful; see the notes after them."], "energies_eV": {"barrier for hopping, in the easiest direction": {"r²SCAN+rVV10": 0.967, "PBEsol": 1.175, "RPBE": 1.068}, "barrier for exchange with a surface atom": {"r²SCAN+rVV10": 1.519, "PBEsol": 1.091}, "adsorption energy": {"r²SCAN+rVV10": -3.696, "PBEsol": -4.659, "RPBE": -3.403}, "energy after an exchange, from the adatom's lowest site": {"r²SCAN+rVV10": -1.295}, "adsorption energy in the rearranged structure": {"r²SCAN+rVV10": -4.991}}, "not_found": ["RPBE has no barrier for exchange with a surface atom, as it didn't converge on a saddle at the top of the path."], "agreement_between_methods": ["The barrier for hopping spans 0.208 eV among these 3 methods, or 19% of their mean size.", "The adsorption energy spans 1.256 eV among these 3 methods, or 32% of their mean size.", "Of the easiest hop and exchange, the easiest hop is lower in r²SCAN+rVV10, while exchange is lower in PBEsol.", "They agree on the sign of each energy that more than one of them gives."], "rates_per_second": {"about": "At 25, 100, 250 and 400 °C, for crossing one copy of that saddle from the site that its barrier counts from, by transition-state theory with no tunnelling or recrossing. Every method takes r²SCAN+rVV10's prefactors, which treat the adatom alone, on a held slab, as a quantum harmonic oscillator. The prefactors haven't been checked against measurements, and an error of 0.1 eV in a barrier changes a rate 49-fold at 25 °C and 5.6-fold at 400 °C.", "hopping, in the easiest direction": {"prefactor": "3.9e12, 3.9e12, 3.9e12, 3.9e12 (from vibrations of 3.0, 3.4 and 4.8 THz at the site, and 2.4 and 5.2 THz across the saddle)", "r²SCAN+rVV10": "1.8e-4, 3.4e-1, 1.9e3, 2.2e5", "PBEsol": "5.4e-8, 5.3e-4, 1.9e1, 6.2e3", "RPBE": "3.5e-6, 1.5e-2, 2.0e2, 3.9e4", "fastest_over_slowest": "3.3e3, 6.4e2, 1.0e2, 36"}, "exchange with a surface atom": {"prefactor": "3.9e12, 3.9e12, 3.9e12, 3.9e12 (assumed to be that for hopping in the easiest direction, so these rates may be tenfold off or more)", "r²SCAN+rVV10": "8.3e-14, 1.2e-8, 9.1e-3, 1.6e1", "PBEsol": "1.4e-6, 7.2e-3, 1.2e2, 2.6e4", "fastest_over_slowest": "1.7e7, 6.0e5, 1.3e4, 1.6e3"}}, "routes_in_r²SCAN+rVV10": {"barrier for hopping, in the easiest direction": "Routes of this height span the whole plane. On the corrected potential one of them has 2 moves, of 2.2 and 3.2 Å, and advances by (-5.4, 0.0) Å.", "barrier for exchange with a surface atom": "On the corrected potential the Pb atom that is pushed out ends 2.8 Å from where the adatom was."}, "sites_and_saddles_in_r²SCAN+rVV10": {"lowest site": {"place": "0.3 Å from a threefold site", "nearest_neighbours_A": "2 Mo at 2.48, 1 Mo at 2.55, 1 Pb at 2.85", "height_over_the_clean_slab's_outermost_atom_A": 0.96, "most_displaced_atom_of_the_slab": "Mo, by 0.14 Å", "adatom's_Bader_charge_e": -0.19, "adatom's_Hirshfeld_moment_muB": 1.94, "cell's_moment_muB": 1.94, "change_in_the_work_function_eV": -0.2, "atoms_around_the_adatom_A": "Co 0.00 0.00 0.00; Mo 0.62 1.64 -1.76; Mo -1.33 -1.13 -1.76; Mo 1.52 -1.06 -1.75; Pb -2.18 1.55 -1.00; Pb -0.32 -3.62 -0.85; Pb 3.32 1.52 -0.87; Mo -0.38 0.29 -3.87"}, "saddle of the hop": {"energy_over_the_lowest_site_eV": 0.967, "place": "0.4 Å from the site atop an atom", "nearest_neighbours_A": "1 Mo at 2.35", "height_over_the_clean_slab's_outermost_atom_A": 1.46, "most_displaced_atom_of_the_slab": "Pb, by 0.14 Å", "adatom's_Bader_charge_e": 0.03, "adatom's_Hirshfeld_moment_muB": 2.08, "cell's_moment_muB": 2.09, "change_in_the_work_function_eV": -0.32, "adatom's_rough_share_of_the_motion_along_the_path": 0.96, "atoms_around_the_adatom_A": "Co 0.00 0.00 0.00; Mo -0.18 0.31 -2.32; Pb 0.77 -2.28 -1.35; Mo 2.55 0.35 -2.25; Pb -1.04 2.91 -1.50; Mo -2.88 0.36 -2.26; Mo -1.93 -2.17 -2.30; Mo 1.70 2.98 -2.31"}, "saddle of the exchange": {"energy_over_the_lowest_site_eV": 1.519, "nearest_neighbours_A": "1 Mo at 2.21, 1 Mo at 2.22, 1 Pb at 2.52", "height_over_the_clean_slab's_outermost_atom_A": -0.08, "most_displaced_atom_of_the_slab": "Pb, by 1.10 Å, with its neighbours 1 Co at 2.52, 2 Mo at 2.85 Å", "adatom's_Bader_charge_e": -0.38, "adatom's_Hirshfeld_moment_muB": 1.15, "cell's_moment_muB": 1.22, "change_in_the_work_function_eV": 0.04, "adatom's_rough_share_of_the_motion_along_the_path": 0.76, "atoms_around_the_adatom_A": "Co 0.00 0.00 0.00; Mo -1.64 -1.26 -0.78; Mo 0.65 1.97 -0.78; Pb 1.89 -1.31 1.02; Mo -2.19 1.56 -0.71; Mo -0.35 0.26 -2.80; Mo 0.49 -2.27 -2.80; Mo 2.32 0.31 -2.80; Mo -0.40 -3.59 -0.72; Mo 3.26 1.59 -0.72"}, "end of the exchange": {"energy_over_the_lowest_site_eV": -1.295, "nearest_neighbours_A": "1 Mo at 2.50, 3 Mo at 2.57, 1 Pb at 2.57, 2 Mo at 2.73, 2 Mo at 2.90", "height_over_the_clean_slab's_outermost_atom_A": -1.0, "most_displaced_atom_of_the_slab": "Pb, by 1.65 Å, with its neighbours 1 Co at 2.57, 1 Mo at 3.04, 2 Mo at 3.09 Å", "adatom's_Bader_charge_e": -0.46, "adatom's_Hirshfeld_moment_muB": 1.62, "cell's_moment_muB": 2.04, "change_in_the_work_function_eV": 0.03, "atoms_around_the_adatom_A": "Co 0.00 0.00 0.00; Mo 0.88 1.24 -1.97; Mo 2.56 -0.09 0.19; Mo -0.94 2.38 0.19; Pb -0.60 -0.85 2.35; Mo -0.98 -1.38 -1.94; Mo -2.72 -0.10 0.23; Mo 0.81 -2.60 0.23; Mo -1.82 1.19 -1.92; Mo 1.73 -1.32 -1.92; Mo 1.75 2.48 0.17; Mo -1.85 -2.62 0.22; Mo -0.05 -0.07 -4.15"}, "other site 1": {"energy_over_the_lowest_site_eV": 0.457, "nearest_neighbours_A": "1 Mo at 2.33, 1 Pb at 2.54, 1 Mo at 2.60, 1 Mo at 2.61", "height_over_the_clean_slab's_outermost_atom_A": 0.85, "most_displaced_atom_of_the_slab": "Pb, by 0.88 Å", "adatom's_Bader_charge_e": -0.24, "adatom's_Hirshfeld_moment_muB": 1.74, "cell's_moment_muB": 1.59, "change_in_the_work_function_eV": -0.08, "atoms_around_the_adatom_A": "Co 0.00 0.00 0.00; Mo 0.92 1.29 -1.70; Pb -1.45 -2.06 -0.30; Mo -1.90 0.75 -1.61; Mo 1.35 -1.55 -1.61; Mo -0.12 -0.18 -3.79; Mo 3.54 1.19 -1.68; Mo -0.06 3.73 -1.68"}}, "in_the_other_searches": {"PBEsol": {"lowest site": {"place": "0.3 Å from a threefold site", "nearest_neighbours_A": "2 Mo at 2.37, 1 Mo at 2.43", "size_of_the_adatom's_moment_muB": 1.01}, "saddle of the easiest hop": {"place": "0.6 Å from the site atop an atom", "nearest_neighbours_A": "1 Mo at 2.09", "size_of_the_adatom's_moment_muB": 0.7}}, "RPBE": {"lowest site": {"place": "0.3 Å from a threefold site", "nearest_neighbours_A": "2 Mo at 2.44, 1 Mo at 2.51", "size_of_the_adatom's_moment_muB": 1.44}, "saddle of the easiest hop": {"place": "0.5 Å from the site atop an atom", "nearest_neighbours_A": "1 Mo at 2.21", "size_of_the_adatom's_moment_muB": 1.51}}}, "clean_surface": {"work_function_eV": {"r²SCAN+rVV10": 4.33, "PBEsol": 4.31, "RPBE": 4.03}}, "free_atom": {"moment_muB": {"r²SCAN+rVV10": 3.0, "PBEsol": 3.0, "RPBE": 3.0}}, "notes_on_the_results": {"doubts": ["RPBE converged on a lower saddle than the one given, which the search's last paths don't include, so it may have missed a lower route.", "The search met a structure in which the atom has gone beneath the surface, or displaced or reacted with its atoms, and which is 1.29 eV lower in r²SCAN+rVV10, 1.28 eV lower in PBEsol and 1.19 eV lower in RPBE. So any barriers are those of a metastable adatom. In r²SCAN+rVV10 that structure is the exchange's end.", "The separate search in PBEsol gave a lower barrier for exchange with a surface atom. Its saddle isn't quite r²SCAN+rVV10's, so the difference may be a missed path's, and not the functional's."]}, "run_times": ["r²SCAN+rVV10 relaxation of a bulk metal in the DFT code (1 atoms): 9 s on 8 vCPUs (AMD EPYC).", "r²SCAN+rVV10 relaxation of a clean slab (64 atoms): 593 s on 16 vCPUs (AMD EPYC).", "search for sites and paths on the learned potential PET-OMat-S v1.0.0 (65 atoms): 143 s on 8 vCPUs (Intel Xeon).", "r²SCAN+rVV10 single points that steer the search in the DFT code, 10 runs (65 atoms): 14 to 28 s each on one H100.", "search for sites and paths on the learned potential PET-OMat-S v1.0.0, corrected to the DFT points so far, 15 runs (65 atoms): 126 to 483 s each on 8 vCPUs (AMD EPYC, Intel Xeon).", "r²SCAN+rVV10 points that settle a minimum, and its search for lower states, in the DFT code, 4 runs (65 atoms): 40 to 90 s each on one H100.", "r²SCAN+rVV10 points that settle a saddle, and its search for lower states, in the DFT code, 3 runs (65 atoms): 57 to 111 s each on one H100.", "r²SCAN+rVV10 single point of a clean slab, with the search for lower states, in the DFT code (64 atoms): 32 s on one H100.", "r²SCAN+rVV10 states of a free atom in the DFT code (1 atoms): 152 s on 8 vCPUs (AMD EPYC).", "r²SCAN+rVV10 single points for the adatom's vibrations in the DFT code, 2 runs (65 atoms): 73 to 79 s each on one H100.", "PBEsol relaxation of a bulk metal in the DFT code (1 atoms): 7 s on 8 vCPUs (AMD EPYC).", "PBEsol relaxation of a clean slab, 2 runs (64 atoms): 38 to 457 s each on 16 vCPUs (AMD EPYC).", "PBEsol single point of a clean slab, with the search for lower states, in the DFT code (64 atoms): 176 s on 16 vCPUs (AMD EPYC).", "PBEsol states of a free atom in the DFT code (1 atoms): 26 s on 8 vCPUs (AMD EPYC).", "PBEsol points that settle a minimum, and its search for lower states, in the DFT code, 3 runs (65 atoms): 33 to 42 s each on one H100.", "PBEsol points that settle a saddle, and its search for lower states, in the DFT code, 3 runs (65 atoms): 60 to 68 s each on one H100.", "PBEsol single points that steer the search in the DFT code, 6 runs (65 atoms): 12 to 18 s each on one H100.", "RPBE relaxation of a bulk metal in the DFT code (1 atoms): 7 s on 8 vCPUs (AMD EPYC).", "RPBE relaxation of a clean slab, 2 runs (64 atoms): 35 to 549 s each on 16 vCPUs (AMD EPYC, Intel Xeon).", "RPBE single point of a clean slab, with the search for lower states, in the DFT code (64 atoms): 246 s on 16 vCPUs (Intel Xeon).", "RPBE states of a free atom in the DFT code (1 atoms): 30 s on 8 vCPUs (AMD EPYC).", "RPBE points that settle a minimum, and its search for lower states, in the DFT code, 4 runs (65 atoms): 32 to 103 s each on one H100.", "RPBE points that settle a saddle, and its search for lower states, in the DFT code, 7 runs (65 atoms): 41 to 80 s each on one H100.", "RPBE single points that steer the search in the DFT code, 6 runs (65 atoms): 14 to 19 s each on one H100."]}